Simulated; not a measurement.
{"material": "amorphous In₇₅Zn₁₃Ge₁₂ oxide", "nominal_atomic_percent": {"Ge": 4.81, "In": 30.06, "O": 59.92, "Zn": 5.21}, "how_its_cells_were_made": "The learned potential PET-MAD-S 1.6 cooled 6 melts of about 100 atoms (starting temperature 3100 to 3400 K) at 67 to 210 K/ps, with its pressure corrected to DFT's, to 45% of their starting temperature, and then to 300 K in a few ps. VASP, in r²SCAN+rVV10 without spin, then relaxed each glass's atoms and volume at 0 K. Springs kept the hot anions from pairing. So fast a quench leaves more disorder than a real glass has, and the composition may really crystallise or unmix.", "cell": "Number 3 of 6. One cell's values scatter about the glass's.", "atoms_in_the_cell": {"Ge": 5, "In": 30, "O": 60, "Zn": 5}, "structure": {"method": "A learned potential's quench, last relaxed in r²SCAN+rVV10 by our DFT code.", "cubic_cell_side_angstrom": 10.952, "positions_angstrom": {"Ge": [[5.51, 7.19, 8.93], [4.47, 3.96, 5.72], [10.58, 10.3, 2.57], [10.58, 5.37, 3.24], [1.66, 2.37, 9.52]], "In": [[2.83, 4.64, 2.55], [6.89, 7.2, 5.71], [4.89, 9.96, 3.13], [4.15, 8.69, 6.1], [10.53, 10.92, 7.36], [10.2, 8.2, 5.03], [7.17, 4.51, 8.05], [2.87, 5.4, 7.94], [6.19, 1.97, 9.84], [10.16, 5.13, 6.89], [7.88, 1.75, 6.63], [4.7, 1.03, 7.14], [3.29, 6.96, 0.03], [2.15, 7.87, 2.88], [8.93, 7.44, 9.45], [9.67, 2.64, 9.27], [2.8, 1.25, 1.93], [8.98, 10.69, 10.34], [8.53, 7.88, 1.76], [7.55, 10.25, 4.75], [1.57, 3.35, 5.43], [0.67, 8.8, 10.6], [10.85, 2.55, 1.48], [5.51, 2.16, 3.18], [5.97, 9.76, 0.26], [1.25, 8.22, 7.71], [7.62, 4.43, 4.29], [0.3, 5.52, 10.65], [7.29, 4.43, 0.66], [2.09, 10.86, 4.89]], "O": [[9.85, 1.05, 2.77], [2.23, 8.46, 0.93], [7.92, 8.87, 10.7], [2.14, 1.3, 10.83], [0.41, 3.41, 10.35], [3.86, 6.55, 2.14], [4.09, 3.02, 1.88], [1.93, 9.66, 9.18], [3.17, 4.56, 4.65], [6.27, 2.6, 7.81], [9.22, 0.29, 5.73], [3.0, 3.38, 9.1], [5.57, 3.74, 10.67], [9.11, 3.36, 7.41], [4.19, 10.67, 1.09], [3.53, 2.58, 6.32], [10.16, 9.15, 8.91], [6.2, 8.69, 2.04], [6.65, 0.41, 3.11], [2.9, 7.27, 6.92], [6.34, 6.01, 4.1], [7.91, 3.57, 9.85], [8.85, 0.75, 8.5], [10.49, 10.11, 0.8], [7.27, 3.18, 2.33], [8.37, 8.6, 5.79], [1.5, 2.9, 2.69], [9.46, 1.69, 0.24], [2.31, 5.07, 0.5], [7.07, 6.39, 9.12], [4.31, 5.98, 9.4], [7.1, 0.57, 0.17], [0.66, 9.62, 6.14], [10.66, 4.36, 4.7], [9.82, 5.62, 9.02], [0.54, 1.56, 8.45], [3.35, 10.53, 6.55], [1.21, 4.42, 7.18], [4.81, 0.52, 9.2], [10.17, 7.27, 0.35], [8.4, 2.65, 4.78], [0.28, 8.73, 3.33], [4.89, 5.07, 6.98], [0.79, 1.48, 5.46], [5.8, 8.87, 4.79], [7.97, 5.48, 6.32], [3.18, 9.05, 4.17], [9.33, 6.57, 3.56], [10.16, 4.57, 1.69], [8.9, 9.57, 3.0], [4.9, 8.35, 10.12], [1.24, 6.01, 3.07], [5.82, 3.33, 4.86], [7.26, 6.32, 1.29], [10.83, 7.04, 6.58], [1.31, 0.02, 2.84], [1.56, 6.82, 9.47], [5.71, 7.93, 7.37], [3.87, 0.82, 3.74], [6.38, 0.42, 6.11]], "Zn": [[10.04, 1.74, 4.6], [5.74, 6.84, 2.48], [3.28, 10.65, 10.1], [3.75, 3.88, 10.85], [8.03, 1.31, 1.9]]}}, "density": {"method": "The volume that VASP's r²SCAN+rVV10 gave after the learned potential's quench.", "known_error": "It was 4% from the measured density (root mean square) in 45 oxide glasses and dense films.", "g_per_cm3": 6.44}, "thermal_conductivity": {"method": "Calculated by the harmonic theory of Allen and Feldman, in r²SCAN+rVV10 without spin, by our plane-wave PAW DFT code. That relaxed the cell's atoms again at its volume, to 0.003 eV/Å, and found its force constants by perturbation theory, at 500 eV and Γ. They were interpolated to 4×4×4 wavevectors, with the long-ranged forces of the Born charges. A mode's diffusivity sums its couplings to the others by the heat flux, and we gave that sum's delta function a Gaussian's standard deviation of 0.98 meV, which is four spacings of the lower half of the modes. The modes have Bose–Einstein statistics, and the structure is frozen at every temperature. Anharmonicity, the long free paths of sound waves, any electrons' heat and a film's interfaces are left out.", "known_error": "It usually reads low, and it failed its check on films. For about 55 bulk oxide glasses at room temperature, it gave a median 0.8 of the measured value, and 0.65 to 1.1 for eight in ten. About a quarter of those were measured as diffusivities, which we multiplied by our own heat capacities. For 19 oxide and nitride films the median was 0.8 too, but that range was 0.5 to 1.6, and it predicted the changes between one laboratory's films no better than assuming none. In–Zn and In–Ga–Zn oxides read 0.45 to 0.75, and no oxide of Hf or Zr could be checked. Other temperatures are nearly unchecked, and the cold values can be much lower still, as Si₃N₄'s was at 100 K.", "at_300_k_w_per_m_k": 0.726, "along_x_y_and_z_at_300_k_w_per_m_k": [0.795, 0.746, 0.637], "by_temperature_w_per_m_k": {"100 K": 0.431, "150 K": 0.554, "200 K": 0.635, "250 K": 0.689, "300 K": 0.726, "400 K": 0.77, "500 K": 0.793, "600 K": 0.806}}, "dielectric_response": {"method": "Perturbation theory in r²SCAN+rVV10 by our DFT code, on a shifted 2×2×2 mesh, with the ions' part from the harmonic modes at Γ. One soft mode can dominate that part in a cell.", "known_error": "These weren't themselves checked against measurements. In 356 oxide cells both constants were a median 2% above those of a method in VASP, whose static constant erred by about 25% against measured oxides. That one was 1.6 to 1.8 times too high for five of nine films with much La or Zr, and only 0.4 to 0.6 of the four highest measured constants, those of Nb₂O₅, SrTa₂O₆, LaLuO₃ and a bismuth borate.", "electronic_dielectric_constant": 4.31, "static_dielectric_constant": 15.6, "mean_born_charges_e": {"Ge": 3.38, "In": 3.25, "O": -2.09, "Zn": 2.18}}, "notes_on_the_results": {"remarks": ["2 of the 6 melts showed Bragg peaks at first, and ended amorphous only when cooled again, faster."]}, "run_times": ["r²SCAN+rVV10 relaxation, perturbation theory with a field and Allen–Feldman sums in our DFT code (100 atoms): 681 s on 16 vCPUs (AMD EPYC)."]}